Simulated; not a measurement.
{"property": "core-level binding energies and their shifts (XPS)", "surface": "hydroxylated α-Al₂O₃(0001), with 15.3 bridging OH per nm²", "species": "What this step leaves on the surface.", "step": "Neutral ligand's displacement, on hydroxylated α-Al₂O₃(0001), with 15.3 bridging OH per nm²: a surface O displaces CO from Cr(CO)₆", "equation": "Cr(CO)₆ → Cr(CO)₅* + CO", "notation": "A star marks what is bound to the surface. CO is carbonyl.", "molecules": ["Cr(CO)₆, hexacarbonylchromium", "CO, carbon monoxide"], "structure_from": "r²SCAN+rVV10 in our DFT code relaxed it, after a search with a learned potential. In that functional the step's energy is +0.55 eV, where a negative one is downhill. That doesn't show that the step occurs, and the product may have lower forms.", "series": ["Core levels after a step on several surfaces: a surface X displaces CO from Cr(CO)₆, changing the surface", "Core levels after a step on hydroxylated α-Al₂O₃(0001), with 15.3 bridging OH per nm²: a surface O displaces CO from M(CO)₆, changing the central atom M"], "slab": "The slab was cut from the bulk crystal, with 4 Al–O₃–Al layers, of which the lowest is held. Each outer Al was replaced by three H. Its back is bare and relaxed. Here its cell has 49 Al, 89 O, 21 H, Cr and 5 C in all, on 1.37 nm², which makes 0.73 of the added species per nm².", "definition": "A binding energy is the energy that takes one electron out of that atom's core shell, with the other electrons relaxed and the nuclei held, as in the main line of an X-ray photoelectron spectrum (XPS). It counts from the clean face's vacuum level, with the substrate's own lines held where they are on the clean face, as spectra are aligned in practice. A measured spectrum counts from the sample's Fermi level, and so lies several eV lower, so it's the distances between the lines here, the substrate's included, that compare with one. A shift is this line less the other, so that a positive one is a higher binding energy. Its initial-state part is the change in the depth of the shell's Kohn–Sham level without a hole, and its final-state part is the rest, which is negative where the hole is better screened. Satellites, multiplets and vibrations are left out.", "method": "Plane-wave PAW DFT in VASP 6.6.1, in r²SCAN, HSE06 and PBEsol, all on that one structure, with a cutoff of 450 eV, real-space projectors, Gaussian smearing of 0.05 eV, the Γ point, and the Coulomb kernel cut off across the vacuum. The PAW files are Al_GW, O, H, Cr_sv and C. Each energy is the difference of two self-consistent total energies, with and without the hole (ΔSCF). The hole is spherical and has no spin, and the rest of the core is frozen. The runs have no spin. The electron leaves the slab. Our own classical correction turns the thin slab, with a hole in every cell, into a thick solid with one hole. It treats the hole as a charge in a layered dielectric (after Komsa and Pasquarello, Phys. Rev. Lett. 110, 095505, 2013), whose permittivity is the slab's own answer to a field in r²SCAN. With a hole the bands' fillings are held, with few or no empty bands, so VASP's warnings of too few bands and of their order are expected. The energy is minimised until a step gains under 3 meV, or for at most 16 steps (twice, if those still gain over 30), in PBEsol from the ground state's orbitals, and then in each other functional from the last one's. That aims at the state which grows out of the ground state, though where the hole pulls an empty level down, electrons can drift into it. Charges are Bader's, from critic2, and count the hole's own. They're only a rough guide to a shift, since a hole makes its atom's basin swell, and the border between two atoms of one element moves easily. So a species' gain of Bader electrons overstates what the hole draws from the slab, most of all where its atom is bonded to the surface. A bond here is a distance within about 0.4 Å of the sum of two covalent radii.", "scale": "The calculation gives only differences, so each functional is made to match one measured line of each element, which no shift depends on: Cr 2p3/2 at 574.26 eV from the Fermi level in chromium (as given by NIST Technical Note 1289), with HSE06 made to match r²SCAN on Cr(CO)6 gas instead; O 1s at 539.9 eV in H2O gas (as given by Ozaki et al., 2016); C 1s at 290.84 eV in CH4 gas (as given by Wang and Chong, 2025); Al 2p3/2 at 72.7 eV from the Fermi level in aluminium (as given by Preobrajenski et al., 2021), with HSE06 made to match r²SCAN on AlCl3 gas instead. ", "known_errors": "Our lab check was on OH, water and small molecules on oxides, half of them on TiO₂. r²SCAN missed 14 measured shifts between two lines of one element in one sample by 0.30 eV on average, or 11% of their mean size (HSE06 by 0.31 eV and PBEsol by 0.29 eV), and by 1.1 at most, and had the right sign in 14 of the 14 of 0.2 eV or more. It missed 4 distances between lines of unlike elements by 0.34 eV on average, or 0.16% (HSE06 by 0.26 eV and PBEsol by 0.53 eV), and by 0.5 at most. That met our own marks. It had no case like this one, with such a species on this sort of substrate, so these values' errors may be larger. A transition metal's own line in a compound is less sure: r²SCAN missed 6 measured shifts of Ti, Cr, Fe and Co between gases by 0.45 eV on average, or 18% (HSE06 by 0.30 eV). The scale of Cr and Al is set in a metallic crystal, and carries over to other materials less well. On such scales r²SCAN's binding energies of gases were off from measurements by -0.1 to +0.1 eV for Sn, -1.2 to -0.3 eV for Ti, -1.1 to -0.3 eV for Cr, +0.3 to +0.4 eV for Fe and +0.2 to +0.9 eV for Co (at most 0.3%), and no other element was tested. A distance between such a line and another element's has that error too, and shifts between like compounds should be surer. On the molecules by which we chose the PAW files, r²SCAN's shifts differed on average from those of all-electron PySCF, whose whole core relaxes, by 0.07 eV for Cr (1%; 2 molecules; 0.01 eV in the final-state part alone), 0.03 eV for O (2%; 8 molecules; 0.05 eV in the final-state part alone), 0.05 eV for C (1%; 10 molecules; 0.03 eV in the final-state part alone) and 0.15 eV for Al (6%; 6 molecules; 0.09 eV in the final-state part alone). In tests on a few insulators and semiconductors, a line moved by 0.03 eV on average and 0.16 at most with the holes twice as far apart, at the same coverage (21 holes, in PBEsol); by 0.03 eV on average and 0.10 at most with a thicker slab (9 holes, in PBEsol); by 0.01 eV on average and 0.08 at most with a finer k-mesh (15 holes, in PBEsol); by 0.03 eV on average and 0.13 at most with a cutoff of 600 eV and exact projectors (9 holes, in r²SCAN). Between our thin slabs of one compound, the distance of the substrate's own lines from each other varies by up to about 0.4 eV (0.7 in SrTiO₃). No shift of a surface species from a free molecule was checked against measurements, and such a one also has the error of the face's vacuum level. The lines are for this coverage, and include the field of the species in the other cells. In three PBEsol tests outside metals, a quarter of the coverage moved a line by 0.14 to 0.37 eV, or 14 to 27% of the species' change to the vacuum level. A line also depends on its structure: bonds 0.02 Å shorter moved one molecule's Hf 4f by 0.22 eV.", "substrate": {"about": "Its own lines are of a hole on one atom near the clean slab's middle, which is only 4 Å under its outermost atoms, moved by their initial-state shifts to the mean of that element's atoms there.", "binding_energy_eV": {"Al 2p3/2": {"r²SCAN": 77.52, "HSE06": 77.42, "PBEsol": 77.28}, "O 1s": {"r²SCAN": 534.24, "HSE06": 534.16, "PBEsol": 534.34}}, "standard_deviation_of_those_atoms'_levels_in_r²SCAN_eV": {"Al": 0.13, "O": 0.04}, "electronic_permittivity_in_the_slab's_middle_in_r²SCAN": 3.2, "change_of_the_vacuum_level_from_the_clean_face's_in_r²SCAN_eV": 1.1}, "lines": [{"line": "Cr 2p3/2", "atom": "Cr1", "which_is": "Cr in C5CrO5, bonded to 5 C, and to O of the surface", "atoms_like_it_with_itself": 1, "bond_lengths_ang": {"C": [1.82, 1.88, 1.89, 1.89, 1.9], "surface O": [2.3]}, "height_over_the_clean_face's_outermost_heavy_atom_ang": 2.5, "binding_energy_eV": {"r²SCAN": 579.6, "HSE06": 579.65, "PBEsol": 579.62}, "shifts": [{"from": "free Cr(CO)6's Cr bonded to 6 C", "eV": {"r²SCAN": -2.06, "HSE06": -2.01, "PBEsol": -2.08}, "initial-state_part_in_r²SCAN_eV": -1.22, "final-state_part_in_r²SCAN_eV": -0.84}], "in_r²SCAN": {"bader_charge_without_and_with_the_hole_e": [1.25, 1.06], "species'_gain_of_bader_electrons_with_the_hole": 0.17, "correction_for_the_hole's_images_already_included_eV": 2.59}}, {"line": "O 1s", "atom": "O2", "which_is": "O in C5CrO5, bonded to C", "atoms_like_it_with_itself": 1, "bond_lengths_ang": {"C": [1.15]}, "height_over_the_clean_face's_outermost_heavy_atom_ang": 5.4, "binding_energy_eV": {"r²SCAN": 537.36, "HSE06": 537.37, "PBEsol": 537.35}, "shifts": [{"from": "the substrate's own line", "eV": {"r²SCAN": 3.12, "HSE06": 3.21, "PBEsol": 3.01}, "initial-state_part_in_r²SCAN_eV": 3.04, "final-state_part_in_r²SCAN_eV": 0.08}, {"from": "free Cr(CO)6's O bonded to C", "eV": {"r²SCAN": -2.55, "HSE06": -2.54, "PBEsol": -2.55}, "initial-state_part_in_r²SCAN_eV": -1.8, "final-state_part_in_r²SCAN_eV": -0.75}], "in_r²SCAN": {"bader_charge_without_and_with_the_hole_e": [-1.16, -0.67], "species'_gain_of_bader_electrons_with_the_hole": 0.15, "correction_for_the_hole's_images_already_included_eV": 2.7}}, {"line": "O 1s", "atom": "O3", "which_is": "O in C5CrO5, bonded to C", "atoms_like_it_with_itself": 4, "bond_lengths_ang": {"C": [1.15]}, "height_over_the_clean_face's_outermost_heavy_atom_ang": 2.7, "binding_energy_eV": {"r²SCAN": 537.81, "HSE06": 537.86, "PBEsol": 537.76}, "shifts": [{"from": "the substrate's own line", "eV": {"r²SCAN": 3.57, "HSE06": 3.71, "PBEsol": 3.42}, "initial-state_part_in_r²SCAN_eV": 3.64, "final-state_part_in_r²SCAN_eV": -0.07}, {"from": "free Cr(CO)6's O bonded to C", "eV": {"r²SCAN": -2.1, "HSE06": -2.04, "PBEsol": -2.14}, "initial-state_part_in_r²SCAN_eV": -1.2, "final-state_part_in_r²SCAN_eV": -0.9}], "in_r²SCAN": {"bader_charge_without_and_with_the_hole_e": [-1.15, -0.69], "species'_gain_of_bader_electrons_with_the_hole": 0.14, "range_of_the_like_atoms'_initial-state_shifts_from_this_one_eV": [-0.07, 0.09], "correction_for_the_hole's_images_already_included_eV": 2.58}}, {"line": "C 1s", "atom": "C4", "which_is": "C in C5CrO5, bonded to O and Cr", "atoms_like_it_with_itself": 5, "bond_lengths_ang": {"O": [1.15], "Cr": [1.9]}, "height_over_the_clean_face's_outermost_heavy_atom_ang": 2.5, "doubt": "Its energy was slow to settle, probably as electrons drifted into a level that the hole pulls down. So every functional's value may include some or all of that transfer, and a measured line may be split, or lie higher. ", "binding_energy_eV": {"r²SCAN": 291.41, "HSE06": 291.84, "PBEsol": 291.4}, "shifts": [{"from": "free Cr(CO)6's C bonded to O and Cr", "eV": {"r²SCAN": -2.15, "HSE06": -2.09, "PBEsol": -2.17}, "initial-state_part_in_r²SCAN_eV": -1.26, "final-state_part_in_r²SCAN_eV": -0.89}], "in_r²SCAN": {"bader_charge_without_and_with_the_hole_e": [0.91, 0.37], "species'_gain_of_bader_electrons_with_the_hole": 0.15, "range_of_the_like_atoms'_initial-state_shifts_from_this_one_eV": [-0.31, 0.1], "correction_for_the_hole's_images_already_included_eV": 2.58}}, {"line": "O 1s", "atom": "O5", "which_is": "surface O bonded to H and 2 Al, and to Cr of the species", "atoms_like_it_with_itself": 1, "bond_lengths_ang": {"H": [0.98], "Al": [1.88, 2.09], "species Cr": [2.3]}, "hydrogen_bonds": ["donated to O, 2.07 Å from the H", "donated to O, 2.11 Å from the H"], "height_over_the_clean_face's_outermost_heavy_atom_ang": 0.2, "binding_energy_eV": {"r²SCAN": 535.77, "HSE06": 535.67, "PBEsol": 535.79}, "shifts": [{"from": "the substrate's own line", "eV": {"r²SCAN": 1.53, "HSE06": 1.51, "PBEsol": 1.44}, "initial-state_part_in_r²SCAN_eV": 1.33, "final-state_part_in_r²SCAN_eV": 0.2}], "in_r²SCAN": {"bader_charge_without_and_with_the_hole_e": [-1.46, -0.92], "correction_for_the_hole's_images_already_included_eV": 2.32}}], "agreement_of_the_functionals": {"shifts_whose_sign_they_agree_on": 7, "shifts_whose_sign_they_disagree_on": 0, "their_mean_span": "0.12 eV, or 5% of the shifts' mean size"}, "clean_face's_top_atoms'_binding_energies_in_r²SCAN_eV": ["O bonded to H and 2 Al, 0.0 Å deep: 535.89", "O bonded to 4 Al, 2.2 Å deep: 534.48"], "structure": {"about": "In Å, with z along the outward normal. The atoms with lines are numbered, and the rest of the species and the slab's nearest atoms follow.", "cell_ang": [[12.576, 0.0, 0.0], [-6.288, 10.891, 0.0], [0.0, 0.0, 23.0]], "atoms": ["Cr1 0.00 0.00 0.00", "O2 -0.02 -0.09 2.97", "O3 -2.04 -2.23 0.26", "C4 -1.29 -1.39 0.05", "O5 0.16 0.06 -2.29", "C 1.30 1.36 0.14", "O 2.08 2.17 0.38", "C 1.36 -1.29 0.19", "O 2.16 -2.06 0.48", "C -1.37 1.27 0.31", "O -2.17 1.99 0.71", "C -0.01 -0.05 1.82", "H 0.92 0.67 -2.38", "Al 0.54 -1.45 -3.33", "H -1.14 1.87 -1.65", "Al -1.28 0.63 -3.70", "H 2.46 -2.05 -1.69", "H 1.33 3.09 -1.62", "H -2.33 0.02 -1.61", "H -0.15 -2.93 -1.66", "O -1.50 2.10 -2.51", "O -2.43 -0.33 -2.50", "O -0.84 -0.97 -4.56", "O -0.57 -2.58 -2.45", "H -2.72 -2.41 -2.40", "O 1.64 -0.48 -4.58", "O 2.10 -1.92 -2.56", "O -0.07 1.76 -4.60", "O 2.99 0.55 -2.48", "O 1.17 2.77 -2.51", "H 3.34 0.24 -1.63", "O -3.47 -3.03 -2.46", "H -1.38 -4.76 -1.60", "Al -0.36 3.24 -3.37", "H -4.72 -1.29 -1.63", "O 3.72 3.20 -2.46"]}, "run_times": ["the ground state of a slab in VASP, in PBEsol and then r²SCAN and then HSE06, with its answer to a field (165 atoms): 2,008 s on 16 vCPUs (Intel Xeon).", "a core hole of a slab in VASP, in PBEsol and then r²SCAN and then HSE06, 5 runs (165 atoms): 1,298 to 1,937 s each on 16 vCPUs (AMD EPYC, Intel Xeon)."]}